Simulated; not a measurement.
{"formula": "ZnRuO4", "space_group": "P2/c", "property": "barrier to an ion's migration", "of": {"ion": "Zn", "charge": 2, "mechanism": "vacancy", "path": "the easiest"}, "method": {"name": "r²SCAN in a supercell, on paths from nudged elastic bands in the learned potential PET-OMat", "program": "The DFT code, with UPET 0.3.1 and ASE 3.30 for the paths", "known_error": "For doubly charged ions in magnets we have compared only two barriers with measurements, and r²SCAN+U was within the measured range for Co in CoO, and 0.4 eV above it for Ni in NiO, where half of that came from a saddle that ended in a higher electronic state."}, "notes": ["The barrier is the least energy, above the lowest form of one isolated vacancy, at which the hops that were found join into an endless path. The energy to make the vacancy, its binding to other defects, and zero-point motion are left out.", "The potential's own figures and the size corrections come from structures that the learned potential PET-OMat relaxed and DFT didn't. The potential was trained on PBE, and has no notion of charge.", "Each energy has its own size correction, for the strain between the defect and its periodic copies, which the potential finds in a cell of 288 atoms. By a sum over point charges, the charge's interaction with its copies makes the barrier too high by about 0.5 eV divided by the static permittivity, which wasn't calculated.", "The search follows a limited number of forms and hops, and can miss a lower path.", "Fixed settings of the search for hops, unless a run says otherwise: BFGS relaxes the defect's forms to 0.015 eV/Å or for 150 steps, whichever comes first. Each hop is first relaxed halfway along, in up to 5 of the roomiest ways past the atoms in between. Only hops that may bear on a barrier, and a few more, get a band, by one of those ways. Another way gets one only if its middle lies below that band's top, so a lower way can be missed. A band starts with 5 to 9 images between its ends, and has springs of 1 eV/Å² and the improved tangent. FIRE moves it to 0.3 eV/Å or for 25 steps, and then, with its top image climbing and looser limits for the others, to 0.04 eV/Å or for 80 steps. A band that passes a resting place is split there. A top image that hasn't settled is then moved on its own, by BFGS. A hop is given up if its ends relax to other places, if over 0.12 eV/Å is left on its top image, or if an atom jumps over 2.2 Å between images. In a larger cell BFGS relaxes each form and saddle to 0.01 eV/Å or for 110 steps, with a saddle kept from moving along its unstable mode, or along its band if none is found. It counts as lost there if its fastest atom's distance to one of its 4 nearest neighbours changes by over 0.3 Å. Any band still running 120 minutes into the search is stopped, and so is any relaxation at 180 minutes.", "Fixed settings of the denser bands in PET-OMat: up to 12 hops that still have no saddle, and may decide the easiest path or the barrier that was asked for, get such bands from two starts, and keep the lower. Those have 7 to 35 images between their ends, whatever number the run has set, and springs of 5 eV/Å². FIRE moves them whole for up to 250 steps, and only then do their top images climb, by BFGS. They are given up 220 minutes into the search, and in this potential the search's other two limits on time are 180 minutes longer than usual.", "Fixed settings of DFT's correction of a hop: it takes up to 10 quasi-Newton steps, which start from the potential's force constants and move no atom over 0.2 Å. They end once the next is predicted to change the energy by under 0.02 eV, or 0.06 after the last that is allowed, and that change is added. A saddle whose first forces reach 0.15 eV/Å (rms) is also tested by a step off it, if any step is left.", "The remaining notes are on the crystal's structure and ground state.", "r²SCAN can choose the wrong magnetic order, or give one to a crystal that really has none."], "caution": "Some of these results are doubtful; see the notes after them.", "structure": {"cell": {"a": 4.575, "b": 5.546, "c": 5.027, "beta": 92.31}, "sites": [["Zn", "2e", 0, 0.1709, 0.25], ["Ru", "2f", 0.5, 0.6625, 0.25], ["O", "4g", 0.2374, 0.1314, 0.6033], ["O", "4g", 0.2838, 0.3869, 0.0706]], "relaxed_in": "r²SCAN", "starting_structure": "a calculated one from the Open Quantum Materials Database"}, "values": {"barrier_eV": 1.26, "path_crosses_the_crystal": "along c", "hops_calculated_in_DFT": [{"between": "two Zn sites", "length_Å": 3.15, "direction": "in the bc plane", "saddle_above_the_lowest_form_eV": 1.26}, {"between": "two Zn sites", "length_Å": 4.57, "direction": "along a", "saddle_above_the_lowest_form_eV": 1.3}], "neighbours_of_the_moving_ion": {"at_the_limiting_saddle": "3 O at 1.80 to 1.89 Å", "nearest_other_atom_there": "O at 2.24 Å", "nearest_O_there_had_they_not_moved": "1.46 to 1.81 Å", "nearest_O_when_it_is_on_its_lattice_site": "6 at 2.01 to 2.14 Å"}, "size_correction_in_the_barrier_eV": -0.06, "by_the_learned_potential_alone": {"barrier_eV": 1.33, "energies_along_the_limiting_hop_without_size_correction_eV": [0.0, 0.37, 1.2, 1.39, 1.08, 0.35, 0.01], "limiting_hop_bows_by_Å": 0.6}}, "ground_state": {"method": "r²SCAN", "program": "dft", "energy_above_hull_meV_per_atom": 45, "magnetic_order": "antiferromagnetic"}, "notes_on_the_results": {"notes": ["The supercell has 96 atoms and repeats every 10.7 Å, with the crystal's lattice held. The vacancy is made by removing Zn²⁺, against a uniform background charge, so no polaron goes with it. The crystal's gap is too narrow to tell whether the vacancy keeps that charge, or passes some of it to the bands.", "The supercell's net moment is 0.2 μB with the vacancy at rest, and 0.2 at the saddle. Each was started from one pattern of spins, and other states of the spins or orbitals, which weren't searched, could shift the barrier.", "On the potential's vacancy and saddle, r²SCAN found forces of 0.29 eV/Å (rms). Relaxing them in r²SCAN moved atoms by up to 0.22 Å. That took 1 step for the vacancy and 2 steps for the saddle.", "Of 8 candidate hops, the potential has a finished band for 7. With no correction for the cell's size, it has the limiting hop's top at 1.39 eV. The lowest hops that this calculation left to the potential are one of 4.43 Å in the bc plane, with its top at 2.32 eV; one of 5.03 Å along c, at 2.65 eV; one of 5.55 Å along b, at 3.33 eV. Those with no finished band include one of 6.30 Å, whose roughly relaxed middle lies at 3.81 eV.", "By the potential alone, on structures that it relaxed and with its size corrections, joining hops into one network in the ac plane takes 0.15 eV more than its own easiest path.", "Joining hops into one network in all three directions takes 1.99 eV, by a calculation that rests partly on structures which only the potential relaxed.", "To the potential this lattice is squeezed, with a mean pressure of 4.8 GPa, which can shift its own values. PET-OMat takes no spins as input, and learned mostly from parallel ones.", "In the supercell the potential has 1.39 eV for the saddle that limits its own easiest path, and on the same structures, with no atom moved, a second potential, MACE-MPA-0, has 1.42 eV.", "The remaining notes are on the crystal's structure and ground state.", "In its magnetic order, a distortion strains the crystal by up to 0.2% and shifts atoms by up to 0.01 Å, which is averaged out in the structure that is given.", "Without a U, the gap in r²SCAN of a compound with moments on an open d shell can be several times too narrow.", "The ground state leaves out spin–orbit coupling, which is strong on Ru, and can change or remove the moments, and with them the order and any gap."]}, "run_times": {"this_property": ["The learned potential PET-OMat, relaxations and nudged elastic bands for a vacancy's hops, then single points of the smaller cell in MACE-MPA-0 (95 atoms, at least 7 paths, minima and saddles relaxed again with 287 atoms): 13 min on 16 vCPUs (AMD EPYC).", "The learned potential PET-OMat, finite-difference Hessian to precondition DFT's steps, 3 runs (95 atoms): 55 to 57 s each on 4 vCPUs (Intel Xeon), summing to 2.8 min.", "r²SCAN single point, 10 runs (95 atoms, 4 k-points, spin-polarised, charged cell): 27 to 42 s each on 16 vCPUs (AMD EPYC), summing to 5.5 min.", "Together these used 5.2 vCPU-hours."]}}